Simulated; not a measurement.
{"subject": "A step of wet etching: the Si–Si bond of Si(OH)₃–SiH₂PH₂, attacked in water by OH⁻, with 3 further water molecules", "context": "The cluster is a free molecule that stands for one site of phosphorus-doped silicon, with no lattice to hold it. The etchant is met in TMAH, KOH and ammonia baths. Clusters and etchants are crossed systematically, so this needn't be a workable etch, and one step's rate isn't a film's etch rate.", "cluster_smiles": "O[Si:1](O)(O)[SiH2:2]P", "etchant_smiles": "[OH-:3]", "numbered_atoms": "1 is the centre, 2 leaves it, and 3 or an atom like it attacks. Protons on N, O, S and halogens are free to move, so the names are of the starting forms.", "total_charge": -1, "method": {"search": "A learned potential (OrbMol-v2), with a correction for the solvent that we fitted to DFT, searched at random for the complexes, intermediates and saddles, with protons passing directly or by way of the other molecules. It kept only paths on which the named etchant breaks the named bond, though a water may bind the centre too, and which leave the cluster's other bonds whole. So an attack by another of the molecules, on another bond or on a capping group may be faster. Most of that search ran on a quicker network that we taught to copy the potential, which then refined the lowest. All structures are closed shells, so no path by way of radicals, or of the solid's own electrons and holes, was searched.", "structures_and_vibrations": "B3LYP-D4 in PySCF, in a C-PCM continuum of water with SMD's radii (but at least 2 Å for metals), then converged the lowest candidates, followed each saddle downhill to both its ends by relaxations in short steps, and gave the vibrations, by differences of its forces. Its basis is def2-SVP on H to F, and def2-TZVP on heavier atoms without the main groups' f functions, with diffuse functions on N, chalcogens and halogens. Every structure, vibration and energy here is from DFT or beyond. ", "energies": "Final energies are single points by PySCF, in the def2-TZVPD basis with density fitting, in SMD's continuum of water at 25 °C, with SMD18's radii for Br and I and at least 2 Å for each metal. Elements past Kr have def2's scalar-relativistic core potentials, and there is no other relativity, no spin–orbit coupling and no counterpoise correction. The second continuum is C-PCM, with 1.2 times the van der Waals radii (1.32 Å for H, and at least 2.4 Å for metals) and no surface tensions. The values in a vacuum are on the same structures. There most ions with two or more negative charges don't bind their last electrons, which only the basis holds in. CCSD(T) is a composite estimate of its basis limit in a vacuum, with ωB97M-V's solvation energy added: Hartree–Fock in quadruple zeta, MP2's correlation extrapolated from triple and quadruple zeta (both by PySCF), and Psi4's DLPNO-CCSD(T) less its local MP2 in triple zeta, with its normal cut-offs, but for a tight one on pairs and looser ones on triples. The bases are jun-cc-pV(n+d)Z for H, B to F and Al to Cl, cc-pwCVnZ for the d block, and aug-cc-pwCVnZ less its highest diffuse shell for the heavier p block, with core potentials from Cu on. The d block's outer cores and the heavier p block's d shells are correlated, and other cores are frozen. On 14 small reactions of ours, the local approximation was 0.014 eV (0.6% of their mean size) from canonical CCSD(T) on average, and at most 0.04 eV (3%), and bound every complex a little too weakly.", "charges_and_bond_orders": "Charges, Wiberg's bond orders (both in intrinsic atomic orbitals) and frontier levels are ωB97M-V's in SMD. Atoms are numbered by their lines in that point's own structure, and angles are in degrees.", "free_energies": "A free energy adds to each method's energy the zero-point and thermal terms of a rigid rotor and harmonic oscillator, with Grimme's free-rotor entropy for soft modes, at 1 mol/L. Each state is the lowest arrangement that was found for it, with no symmetry number or entropy of conformers, so values are for one bond. Changes of conformer and of hydrogen bonds, the moves of protons away from an intermediate's centre or within the reactants' and products' complexes, and a metal's uptake of water are all taken to be fast.", "barriers_and_rates": "The barrier is the largest rise in free energy along the path, from the separate reactants, their complex, or any intermediate that is reached before that rise's top. B3LYP-D4, with estimated thermal terms, judges which minima off the path are so reached. But where such a minimum seemed deep enough to raise the barrier, and its way in lay within about 30 kJ/mol of that top, ωB97M-V at 25 °C settles it for all methods. Every method's barrier is along the path that is lowest by ωB97M-V, which needn't be its own lowest. Rates are Eyring's, with no tunnelling or recrossing. The continuum is that of pure water at 25 °C at every temperature, which is a rough stand-in for a hot or concentrated bath, and its own entropy is counted in the energy. Bringing molecules together costs a gas's entropy here, so a barrier from the separate reactants probably grows too fast with temperature, by roughly 15 kJ/mol in 100 K, and these rates give no reliable activation energy."}, "known_errors": "These calculations missed their check against measurements, in every method. On 31 measured rates of molecules in water, ωB97M-V's barriers are 13 kJ/mol (17%) off on average, which is over a hundredfold in rate. It orders 49 of 53 clearly different pairs of molecules' rates rightly, but its differences are about as far off as the measured ones are large. Against 19 etch rates of Si, Ge and their compounds, each taken as one site's barrier, it's 27 kJ/mol (30%) off, and orders only 16 of 21 clear pairs rightly, so it doesn't predict selectivities. Its 22 activation energies are 30 kJ/mol (51%) too low on average. No molecule tested an oxidation, fluoride's attack on Si, or any bond of Si or Ge but Si–O, and nothing tested HfO₂, ZrO₂, a low-k film or any III–V compound but AlN. For Si–Si and Si–H bonds, ωB97M-V's barriers are 4 kJ/mol (5%) off on average against five etch rates of silicon, in baths with no oxidant. Water's own path also runs in such a bath, so a barrier above water's doesn't mean that this etchant slows the step. In our own tests, three new searches in place of the one, with an earlier and less thorough way of following them up, moved 102 barriers by 4 kJ/mol (6%) on average, 13 of them by over 10, and by at most 26. Converging and vibrating the structures again in a triple-zeta basis on every atom moved 21 smaller cases' barriers by 1.2 kJ/mol (1.4%) on average, and by at most 4. The forces leave out the grid's response. Adding it, on a finer grid, moved 34 structures' free energies by 0.3 kJ/mol on average (0.4% of a typical barrier), and by at most 3.", "separate_reactants": {"about": "The zero of every level is the cluster alone at 1 mol/L, and the etchant together with its waters at 1 mol/L, each in the continuum.", "cluster": {"centre": "Si2", "centre's_charge": 1.57, "centre's_neighbours": [{"atoms": "Si2–Si5", "group": "SiH₂(P), which leaves", "length_ang": 2.34, "bond_order": 0.87, "charge": 0.27}, {"atoms": "Si2–O1", "group": "OH", "length_ang": 1.652, "bond_order": 0.73, "charge": -0.92, "hydrogen_bonds_accepted": 0, "angle_from_the_leaving_atom": 110}, {"atoms": "Si2–O3", "group": "OH", "length_ang": 1.649, "bond_order": 0.74, "charge": -0.91, "hydrogen_bonds_accepted": 0, "angle_from_the_leaving_atom": 111}, {"atoms": "Si2–O4", "group": "OH", "length_ang": 1.644, "bond_order": 0.75, "charge": -0.91, "hydrogen_bonds_accepted": 0, "angle_from_the_leaving_atom": 116}], "highest_filled_eV": -9.053, "lowest_empty_eV": 0.71}, "etchant_with_its_waters": {"molecules": "OH⁻ + 3 H₂O", "highest_filled_eV": -9.85}}, "mechanism": "associative: the centre takes a new group, and the bond breaks afterwards", "lowest_path_found": [{"point": "the reactants' complex", "molecules": "Si₂H₆PO₃⁻ + 4 H₂O", "free_energy_at_25_C_kJ_per_mol": {"ωB97M-V": -17.3, "PBE0-D3(BJ)": -20.0, "r²SCAN-D4": -23.1, "LC-ωPBE-D3(BJ)": -11.7, "CCSD(T)": -17.6, "ωB97M-V in C-PCM": -23.2}, "energy_without_thermal_terms_by_ωB97M-V_kJ_per_mol": -91.3, "centre": "Si2", "centre's_charge": 1.55, "centre's_neighbours": [{"atoms": "Si2–Si5", "group": "SiH₂(P), which leaves", "length_ang": 2.357, "bond_order": 0.82, "charge": 0.2}, {"atoms": "Si2–O1", "group": "OH", "length_ang": 1.661, "bond_order": 0.72, "charge": -0.95, "hydrogen_bonds_accepted": 0, "angle_from_the_leaving_atom": 109}, {"atoms": "Si2–O3", "group": "O", "length_ang": 1.596, "bond_order": 0.94, "charge": -1.08, "hydrogen_bonds_accepted": 2, "angle_from_the_leaving_atom": 109}, {"atoms": "Si2–O4", "group": "OH", "length_ang": 1.662, "bond_order": 0.71, "charge": -0.95, "hydrogen_bonds_accepted": 0, "angle_from_the_leaving_atom": 108}]}, {"point": "saddle 1", "what": "Between the two ends of its descents, Si2–O7 forms and H12 moves from O7 to O3.", "unstable_mode_per_cm": "105i", "that_mode_mostly_changes": ["Si2–O7", "O7–H12"], "free_energy_at_25_C_kJ_per_mol": {"ωB97M-V": 34.9, "PBE0-D3(BJ)": 39.8, "r²SCAN-D4": 32.5, "LC-ωPBE-D3(BJ)": 43.7, "CCSD(T)": 40.7, "ωB97M-V in C-PCM": 27.5}, "energy_without_thermal_terms_by_ωB97M-V_kJ_per_mol": -44.3, "centre": "Si2", "centre's_charge": 1.53, "centre's_neighbours": [{"atoms": "Si2–Si5", "group": "SiH₂(P), which leaves", "length_ang": 2.335, "bond_order": 0.88, "charge": 0.29}, {"atoms": "Si2–O1", "group": "OH", "length_ang": 1.649, "bond_order": 0.75, "charge": -0.93, "hydrogen_bonds_accepted": 0, "angle_from_the_leaving_atom": 117}, {"atoms": "Si2–O3", "group": "OH", "length_ang": 1.666, "bond_order": 0.71, "charge": -0.92, "hydrogen_bonds_accepted": 0, "angle_from_the_leaving_atom": 119}, {"atoms": "Si2–O4", "group": "OH", "length_ang": 1.684, "bond_order": 0.69, "charge": -0.94, "hydrogen_bonds_accepted": 0, "angle_from_the_leaving_atom": 99}, {"atoms": "Si2–O7", "group": "OH", "length_ang": 2.5, "bond_order": 0.16, "charge": -0.91, "hydrogen_bonds_accepted": 2, "angle_from_the_leaving_atom": 78}], "other_changing_bonds": [{"atoms": "O7–H12", "length_ang": 2.108, "bond_order": 0}]}, {"point": "intermediate 1", "what": "an adduct", "molecules": "Si₂H₈PO₄⁻ + 3 H₂O", "free_energy_at_25_C_kJ_per_mol": {"ωB97M-V": 12.0, "PBE0-D3(BJ)": 19.3, "r²SCAN-D4": 15.9, "LC-ωPBE-D3(BJ)": 18.8, "CCSD(T)": 12.4, "ωB97M-V in C-PCM": 9.8}, "energy_without_thermal_terms_by_ωB97M-V_kJ_per_mol": -72.4, "centre": "Si2", "centre's_charge": 1.56, "centre's_neighbours": [{"atoms": "Si2–Si5", "group": "SiH₂(P), which leaves", "length_ang": 2.366, "bond_order": 0.82, "charge": 0.22}, {"atoms": "Si2–O1", "group": "OH", "length_ang": 1.697, "bond_order": 0.69, "charge": -0.92, "hydrogen_bonds_accepted": 0, "angle_from_the_leaving_atom": 119}, {"atoms": "Si2–O3", "group": "OH", "length_ang": 1.698, "bond_order": 0.66, "charge": -0.88, "hydrogen_bonds_accepted": 1, "angle_from_the_leaving_atom": 119}, {"atoms": "Si2–O4", "group": "OH", "length_ang": 1.784, "bond_order": 0.52, "charge": -0.91, "hydrogen_bonds_accepted": 1, "angle_from_the_leaving_atom": 92}, {"atoms": "Si2–O10", "group": "OH", "length_ang": 1.816, "bond_order": 0.52, "charge": -0.92, "hydrogen_bonds_accepted": 1, "angle_from_the_leaving_atom": 91}]}, {"point": "saddle 2", "what": "Between the two ends of its descents, Si2–Si5 breaks.", "unstable_mode_per_cm": "140i", "that_mode_mostly_changes": ["Si2–Si5"], "free_energy_at_25_C_kJ_per_mol": {"ωB97M-V": 11.9, "PBE0-D3(BJ)": 18.9, "r²SCAN-D4": 17.1, "LC-ωPBE-D3(BJ)": 32.2, "CCSD(T)": 16.3, "ωB97M-V in C-PCM": 3.1}, "energy_without_thermal_terms_by_ωB97M-V_kJ_per_mol": -63.6, "note": "By ωB97M-V, with the thermal terms, it lies under a neighbouring minimum, and so is no barrier from that side.", "centre": "Si2", "centre's_charge": 1.77, "centre's_neighbours": [{"atoms": "Si2–Si5", "group": "SiH₂(P), which leaves", "length_ang": 2.931, "bond_order": 0.41, "charge": -0.09}, {"atoms": "Si2–O1", "group": "OH", "length_ang": 1.666, "bond_order": 0.72, "charge": -0.91, "hydrogen_bonds_accepted": 0, "angle_from_the_leaving_atom": 86}, {"atoms": "Si2–O3", "group": "OH", "length_ang": 1.698, "bond_order": 0.62, "charge": -0.9, "hydrogen_bonds_accepted": 1, "angle_from_the_leaving_atom": 178}, {"atoms": "Si2–O4", "group": "OH", "length_ang": 1.671, "bond_order": 0.7, "charge": -0.88, "hydrogen_bonds_accepted": 1, "angle_from_the_leaving_atom": 85}, {"atoms": "Si2–O10", "group": "OH", "length_ang": 1.675, "bond_order": 0.69, "charge": -0.87, "hydrogen_bonds_accepted": 1, "angle_from_the_leaving_atom": 84}]}, {"point": "intermediate 2", "what": "an intermediate with the bond broken and a new group on the centre", "molecules": "SiH₄O₄ + SiH₄P⁻ + 3 H₂O", "free_energy_at_25_C_kJ_per_mol": {"ωB97M-V": -27.8, "PBE0-D3(BJ)": -21.7, "r²SCAN-D4": -25.9, "LC-ωPBE-D3(BJ)": -5.4, "CCSD(T)": -23.3, "ωB97M-V in C-PCM": -39.9}, "energy_without_thermal_terms_by_ωB97M-V_kJ_per_mol": -103.9, "centre": "Si2", "centre's_charge": 1.92, "centre's_neighbours": [{"atoms": "Si2–Si5", "group": "SiH₂(P), which leaves", "length_ang": 4.159, "bond_order": 0, "charge": -0.2}, {"atoms": "Si2–O1", "group": "OH", "length_ang": 1.638, "bond_order": 0.75, "charge": -0.92, "hydrogen_bonds_accepted": 0, "angle_from_the_leaving_atom": 88}, {"atoms": "Si2–O3", "group": "OH", "length_ang": 1.642, "bond_order": 0.74, "charge": -0.93, "hydrogen_bonds_accepted": 0, "angle_from_the_leaving_atom": 49}, {"atoms": "Si2–O4", "group": "OH", "length_ang": 1.633, "bond_order": 0.76, "charge": -0.94, "hydrogen_bonds_accepted": 0, "angle_from_the_leaving_atom": 157}, {"atoms": "Si2–O7", "group": "OH", "length_ang": 1.639, "bond_order": 0.75, "charge": -0.95, "hydrogen_bonds_accepted": 0, "angle_from_the_leaving_atom": 80}]}, {"point": "saddle 3", "what": "Between the two ends of its descents, H22 moves from O9 to Si5.", "unstable_mode_per_cm": "1012i", "that_mode_mostly_changes": ["O9–H22", "Si5–H22"], "free_energy_at_25_C_kJ_per_mol": {"ωB97M-V": -16.3, "PBE0-D3(BJ)": -12.7, "r²SCAN-D4": -24.0, "LC-ωPBE-D3(BJ)": 2.5, "CCSD(T)": -11.0, "ωB97M-V in C-PCM": -25.2}, "energy_without_thermal_terms_by_ωB97M-V_kJ_per_mol": -79.7, "centre": "Si2", "centre's_charge": 1.91, "centre's_neighbours": [{"atoms": "Si2–Si5", "group": "SiH₂(P), which leaves", "length_ang": 4.049, "bond_order": 0, "charge": 0.03}, {"atoms": "Si2–O1", "group": "OH", "length_ang": 1.65, "bond_order": 0.73, "charge": -0.92, "hydrogen_bonds_accepted": 0, "angle_from_the_leaving_atom": 94}, {"atoms": "Si2–O3", "group": "OH", "length_ang": 1.636, "bond_order": 0.75, "charge": -0.95, "hydrogen_bonds_accepted": 0, "angle_from_the_leaving_atom": 84}, {"atoms": "Si2–O4", "group": "OH", "length_ang": 1.662, "bond_order": 0.7, "charge": -0.9, "hydrogen_bonds_accepted": 1, "angle_from_the_leaving_atom": 147}, {"atoms": "Si2–O9", "group": "OH", "length_ang": 1.611, "bond_order": 0.84, "charge": -0.99, "hydrogen_bonds_accepted": 1, "angle_from_the_leaving_atom": 43}], "other_changing_bonds": [{"atoms": "Si5–H22", "length_ang": 1.858, "bond_order": 0.52}, {"atoms": "O9–H22", "length_ang": 1.218, "bond_order": 0.4}]}, {"point": "the products' complex", "molecules": "SiH₃O₄⁻ + SiH₅P + 3 H₂O", "free_energy_at_25_C_kJ_per_mol": {"ωB97M-V": -119.7, "PBE0-D3(BJ)": -99.1, "r²SCAN-D4": -113.2, "LC-ωPBE-D3(BJ)": -104.8, "CCSD(T)": -115.4, "ωB97M-V in C-PCM": -119.8}, "energy_without_thermal_terms_by_ωB97M-V_kJ_per_mol": -186.5, "centre": "Si2", "centre's_charge": 1.87, "centre's_neighbours": [{"atoms": "Si2–Si5", "group": "SiH₃(P), which leaves", "length_ang": 4.381, "bond_order": 0, "charge": 0.56}, {"atoms": "Si2–O1", "group": "OH", "length_ang": 1.655, "bond_order": 0.72, "charge": -0.95, "hydrogen_bonds_accepted": 0}, {"atoms": "Si2–O3", "group": "OH", "length_ang": 1.665, "bond_order": 0.69, "charge": -0.94, "hydrogen_bonds_accepted": 0}, {"atoms": "Si2–O4", "group": "OH", "length_ang": 1.664, "bond_order": 0.69, "charge": -0.94, "hydrogen_bonds_accepted": 0}, {"atoms": "Si2–O7", "group": "O", "length_ang": 1.584, "bond_order": 0.96, "charge": -1.09, "hydrogen_bonds_accepted": 2}]}], "barrier": {"at_25_C_kJ_per_mol": {"ωB97M-V": 52.2, "PBE0-D3(BJ)": 59.8, "r²SCAN-D4": 55.6, "LC-ωPBE-D3(BJ)": 55.4, "CCSD(T)": 58.3, "ωB97M-V in C-PCM": 50.7}, "range_over_the_methods_kJ_per_mol": 9.1, "that_range_as_percent_of_ωB97M-V's_barrier": 17, "by_ωB97M-V_it_runs": "from the reactants' complex to saddle 1", "its_parts_by_ωB97M-V_kJ_per_mol": {"energy_in_a_vacuum": 30.2, "the_continuum": 16.8, "zero_point_energy": -1.8, "thermal_enthalpy": -3.9, "minus_T_times_entropy": 10.8}, "the_same_rise_by_the_structures'_B3LYP-D4_kJ_per_mol": 66.1}, "rates": [{"celsius": 25, "barrier_by_ωB97M-V_kJ_per_mol": 52.2, "log10_of_the_rate_per_second_with_1_mol_per_L_of_etchant": {"ωB97M-V": 3.7, "PBE0-D3(BJ)": 2.3, "r²SCAN-D4": 3.1, "LC-ωPBE-D3(BJ)": 3.1, "CCSD(T)": 2.6, "ωB97M-V in C-PCM": 3.9}, "log10_of_the_dilute_rate_constant_from_the_separate_reactants_by_ωB97M-V_L_per_mol_s": 6.7}, {"celsius": 80, "barrier_by_ωB97M-V_kJ_per_mol": 53.7, "log10_of_the_rate_per_second_with_1_mol_per_L_of_etchant": {"ωB97M-V": 4.9, "PBE0-D3(BJ)": 3.8, "r²SCAN-D4": 4.4, "LC-ωPBE-D3(BJ)": 4.4, "CCSD(T)": 4.0, "ωB97M-V in C-PCM": 5.1}}], "net_reaction": {"about": "That bond's reaction with the neutral reagent, between separate molecules in the continuum with no explicit water, each at 1 mol/L but for water, which is pure. Against eight measured equilibria, ωB97M-V's net reactions are 28 kJ/mol (109%) too favourable for the four in which HF replaces a borate's OH, and 6 (47%) off on average for the rest.", "smiles": "O + O[Si](O)(O)[SiH2]P >> O[Si](O)(O)O + [SiH3]P", "free_energy_at_25_C_kJ_per_mol": {"ωB97M-V": -127.7, "PBE0-D3(BJ)": -106.4, "r²SCAN-D4": -120.9, "LC-ωPBE-D3(BJ)": -112.9, "CCSD(T)": -123.5, "ωB97M-V in C-PCM": -133.5}, "energy_without_thermal_terms_by_ωB97M-V_kJ_per_mol": -109.8}, "starts_in_the_search": 8700, "series": ["Si(OH)₃ bound to a substituted Si, in which what changes is the group that leaves", "Si(OH)₃–SiH₂PH₂ with each etchant"], "structures_ang": {"the separate cluster": ["O -0.393 1.979 -0.287", "Si -0.224 0.755 0.810", "O 1.249 0.777 1.551", "O -1.218 1.119 2.068", "Si -0.586 -1.304 -0.241", "P 0.922 -1.603 -1.924", "H -0.029 1.864 -1.179", "H 2.030 0.522 1.036", "H -2.163 1.239 1.892", "H -0.431 -2.432 0.715", "H -1.947 -1.375 -0.836", "H 0.741 -0.302 -2.471", "H 2.048 -1.238 -1.135"], "the reactants' complex": ["O 2.014 1.668 -0.190", "Si 1.078 0.355 0.208", "O -0.301 0.720 0.924", "O 2.128 -0.527 1.147", "Si 0.628 -0.887 -1.744", "P -0.453 -2.818 -1.177", "O -1.644 2.781 0.063", "O 0.790 -2.697 2.225", "O -1.499 -1.205 2.220", "O 0.509 3.662 -1.349", "H 1.535 2.402 -0.647", "H -1.838 3.343 0.828", "H 1.731 -1.332 1.560", "H 1.858 -1.330 -2.465", "H -0.178 -0.111 -2.733", "H -0.958 -3.127 -2.470", "H -1.643 -2.184 -0.730", "H -1.149 1.978 0.436", "H 0.709 -3.325 1.490", "H -0.094 -2.245 2.260", "H -2.147 -1.593 1.614", "H -1.076 -0.444 1.701", "H 0.339 3.494 -2.288", "H -0.337 3.423 -0.886"], "saddle 1": ["O 1.486 -0.252 0.860", "Si 1.200 1.111 -0.022", "O 0.578 2.388 0.850", "O 2.772 1.650 -0.290", "Si 0.530 0.800 -2.237", "P 0.553 -1.443 -2.656", "O -1.197 0.454 0.250", "O -0.276 -1.915 2.238", "O -1.802 0.361 2.767", "O -1.732 -2.044 -0.120", "H 0.767 -0.770 1.291", "H -0.353 2.205 1.063", "H 3.327 1.767 0.497", "H 1.440 1.492 -3.197", "H -0.843 1.286 -2.533", "H 1.958 -1.587 -2.501", "H 0.595 -1.349 -4.074", "H -1.760 1.010 -0.307", "H -0.788 -2.167 1.434", "H -0.814 -1.184 2.621", "H -1.603 0.477 1.771", "H -1.296 1.057 3.211", "H -1.553 -1.038 -0.035", "H -1.189 -2.310 -0.881"], "intermediate 1": ["O -0.090 -0.732 2.960", "Si -0.187 -0.467 1.287", "O -0.103 -1.750 0.177", "O 1.594 -0.390 1.204", "Si -0.406 1.744 0.473", "P -0.735 1.628 -1.787", "O -3.263 -0.716 -1.128", "O 1.459 -1.756 -2.120", "O 3.057 0.256 -0.952", "O -1.991 -0.676 1.283", "H -0.954 -0.876 3.374", "H -0.975 -2.092 -0.066", "H 1.962 0.150 1.918", "H -1.625 2.453 0.969", "H 0.745 2.652 0.764", "H 0.581 1.215 -2.120", "H -0.523 3.000 -2.095", "H -2.744 -0.076 -1.645", "H 0.882 -1.789 -1.323", "H 2.113 -1.067 -1.878", "H 2.528 0.038 -0.134", "H 3.962 -0.020 -0.747", "H -2.464 -0.029 1.826", "H -2.824 -0.701 -0.238"], "saddle 2": ["O -0.191 -2.025 -1.958", "Si 0.208 -0.868 -0.826", "O 1.381 -0.088 -1.773", "O 1.291 -1.195 0.403", "Si -1.747 -2.206 0.900", "P -3.534 -0.885 1.601", "O 2.494 2.296 -0.908", "O 3.141 0.731 1.344", "O -0.089 3.062 -0.127", "O -0.819 0.445 -0.660", "H -0.898 -2.625 -1.680", "H 1.113 0.083 -2.686", "H 0.897 -1.658 1.157", "H -1.314 -2.722 2.259", "H -2.530 -3.411 0.416", "H -2.757 0.236 2.010", "H -3.841 -0.323 0.328", "H 1.666 2.727 -0.601", "H 3.022 1.391 0.625", "H 2.529 0.014 1.074", "H -0.373 2.132 -0.291", "H -0.181 3.184 0.830", "H -1.630 0.263 -0.159", "H 2.161 1.444 -1.278"], "intermediate 2": ["O 0.187 0.455 -2.994", "Si -0.554 -0.254 -1.717", "O -1.135 0.820 -0.618", "O -1.837 -1.040 -2.352", "Si 1.429 2.431 0.765", "P 2.606 1.833 -1.153", "O 0.530 -1.253 -1.002", "O -0.625 -2.124 1.300", "O -2.887 -2.464 -0.270", "O -0.389 0.201 2.664", "H 0.987 0.975 -2.760", "H -0.469 1.227 -0.004", "H -2.333 -1.580 -1.684", "H 2.548 2.814 1.718", "H 1.064 3.829 0.293", "H 3.280 0.687 -0.654", "H 3.756 2.667 -1.173", "H -0.539 -1.313 1.871", "H 0.234 -1.649 -0.145", "H -0.279 -2.862 1.824", "H -3.651 -2.032 0.142", "H -2.157 -2.373 0.388", "H 0.134 0.162 3.480", "H 0.100 0.842 2.080"], "saddle 3": ["O -0.979 2.965 0.299", "Si -0.947 1.368 0.711", "O -1.713 0.676 -0.557", "O -1.797 1.143 2.123", "Si 2.403 0.560 -1.414", "P 1.060 -0.241 -3.112", "O -1.039 -1.918 -1.051", "O 0.451 -1.924 1.282", "O 0.520 0.771 1.003", "O -1.592 -1.493 3.198", "H -0.636 3.601 0.943", "H -1.519 -0.281 -0.741", "H -2.719 1.441 2.140", "H 3.199 1.689 -2.029", "H 3.439 -0.540 -1.382", "H 1.846 -0.044 -4.280", "H 0.263 0.921 -3.292", "H -0.426 -1.763 -1.796", "H 1.330 -2.315 1.396", "H 0.590 -0.940 1.236", "H -0.452 -2.064 -0.271", "H 1.306 0.764 0.072", "H -1.723 -0.569 2.900", "H -0.864 -1.807 2.621"], "the products' complex": ["O -1.852 0.253 -0.493", "Si -1.013 -0.790 -1.467", "O -2.085 -1.818 -2.220", "O -0.441 0.165 -2.703", "Si 0.921 1.966 1.336", "P 1.401 2.363 -0.846", "O 0.093 -1.642 -0.719", "O -0.039 -2.193 1.808", "O 2.657 -1.074 -0.949", "O -2.196 -0.581 2.102", "H -2.020 -0.038 0.436", "H -2.854 -1.408 -2.642", "H 0.134 0.896 -2.407", "H 1.785 2.753 2.253", "H -0.494 2.338 1.571", "H 2.812 2.298 -0.704", "H 1.318 3.778 -0.749", "H -2.981 -1.137 2.218", "H 0.034 -1.983 0.815", "H 0.722 -1.752 2.214", "H 2.741 -0.441 -1.677", "H 1.671 -1.265 -0.891", "H -1.428 -1.213 2.100", "H 1.112 0.524 1.613"]}, "run_times": ["search by a learned potential (OrbMol-v2) plus a model of solvation (24 atoms): 1,003 s on 32 vCPUs (Intel Xeon).", "convergence of saddles, with the descents to their ends, by B3LYP-D4 in C-PCM water, in PySCF, 3 runs (24 atoms): 330 to 556 s each on 8 vCPUs (AMD EPYC).", "relaxation of the lowest candidates by B3LYP-D4 in C-PCM water, in PySCF, 4 runs (24 atoms): 344 to 422 s each on 8 vCPUs (AMD EPYC, Intel Xeon).", "vibrations by B3LYP-D4 in C-PCM water, in PySCF, 8 runs (13 to 24 atoms): 103 to 1,517 s each on 16 vCPUs (AMD EPYC, Intel Xeon).", "search by a learned potential (OrbMol-v2) plus a model of solvation, 2 runs (11 to 13 atoms): 113 to 298 s each on 16 vCPUs (AMD EPYC).", "relaxation of the lowest candidates by B3LYP-D4 in C-PCM water, in PySCF, 5 runs (3 to 13 atoms): 17 to 185 s each on 4 vCPUs (AMD EPYC).", "vibrations by B3LYP-D4 in C-PCM water, in PySCF, 4 runs (3 to 11 atoms): 7 to 101 s each on 4 vCPUs (AMD EPYC).", "search by a learned potential (OrbMol-v2) plus a model of solvation, 3 runs (3 to 9 atoms): 10 to 208 s each on 4 vCPUs (AMD EPYC).", "def2-TZVPD single points in PySCF, in four functionals in SMD water, and in ωB97M-V also in C-PCM and a vacuum, 12 runs (3 to 24 atoms): 18 to 967 s each on 4 vCPUs (AMD EPYC, Intel Xeon)."]}